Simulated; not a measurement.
{"formula": "Cu4TiTe4", "space_group": "I-42m", "property": "large polarons", "method": {"name": "r²SCAN, by Fröhlich's model and Feynman's solution of it, from the band masses, the Born charges and the vibrations at Γ", "program": "dft", "known_error": "In our tests on six simple semiconductors and halides, the electrons' coupling lay within 20% of the value that follows from measurements in five (listed by Devreese, arXiv:cond-mat/0004497) and was half of it in CuCl (whose measured phonon we took from memory), and holes, edges of d or f bands and compounds of Pb, Bi or Po weren't tested."}, "notes": ["Spin–orbit coupling is left out. Where an edge is made of the levels of Te, other than s levels, it can change that carrier's mass severalfold, and the other values change with the mass.", "Masses are in electron masses, at the polar phonons' energy from each band edge, and α is the Fröhlich coupling. The model leaves out short-range forces, which can trap a carrier whatever its α.", "Here k is in the reciprocal vectors of the cell that is given.", "The remaining notes are on the crystal's structure and ground state.", "r²SCAN puts Cu's and Ag's filled d levels too high, so such a compound's gap is typically 0.6 to 1.1 eV too narrow, and can close."], "caution": "Some of these results are doubtful; see the notes after them.", "values": {"electron_frohlich_coupling": 0.125, "electron_polaron_binding_meV": 2.8, "electron_polaron_mass_m_e": 0.85, "hole_frohlich_coupling": null, "hole_polaron_binding_meV": null, "hole_polaron_mass_m_e": null, "mean_longitudinal_polar_phonon_meV": 22}, "structure": {"cell": {"a": 5.959, "c": 12.052}, "sites": [["Cu", "4c", 0, 0.5, 0], ["Cu", "4e", 0, 0, 0.2367], ["Ti", "2a", 0, 0, 0], ["Te", "8i", 0.2426, 0.2426, 0.3745]], "relaxed_in": "r²SCAN", "starting_structure": "a calculated one, made by putting other elements into a structure from the Materials Project or the Crystallography Open Database and relaxing it with the learned potential PET-OMat"}, "ground_state": {"method": "r²SCAN", "program": "dft", "energy_above_hull_meV_per_atom": 0, "magnetic_order": "none"}, "notes_on_the_results": {"notes": ["ε∞ is 11.85 and ε₀ is 12.7, and 1/ε∞ − 1/ε₀, as a mean over directions, is 0.00538. The longitudinal polar modes that screen most lie between 15 and 35 meV.", "Electrons, at a point near k = (0.17, 0.17, 1): the conductivity mass is 0.83, and α uses ⟨√m⟩² = 0.83. Summed over the polar modes, α is 0.12, and with a mean phonon of 22 meV the length √(ħ/2mω) is 14.4 Å. The polaron is bound by 2.8 meV, and its mass is 0.85.", "Holes, at Γ: the conductivity mass is 1.1, and α uses ⟨√m⟩² = 1.2, over 2 bands. Summed over the polar modes, α is 0.15, and with a mean phonon of 22 meV the length √(ħ/2mω) is 12.0 Å. The polaron is bound by 3.3 meV, and its mass is 1.1. By direction and band, the masses run from about 0.39 to 6.1 or more, so one mass stands for them only roughly. None of these numbers for the holes counts as a value, since in r²SCAN another valley at a point near k = (0.44, 0.44, 0), or a flat stretch of the band, lies within 0.05 eV of their edge, and the model leaves that out.", "With so narrow a calculated gap, ε∞ and a light band's mass can be far off, and the polarons' values with them."]}, "run_times": {"this_property": ["r²SCAN DFPT Γ-point phonons, permittivity and Born charges with their ground state (9 atoms, 147 k-points, further k-points of its own for the field's response): 64 s on 16 vCPUs (AMD EPYC).", "r²SCAN single point with band energies, 6 runs (9 atoms, 75 k-points): from 10 s (bands at 1 k-point) to 38 s (bands at 92 k-points) on 4 vCPUs, summing to 1.8 min.", "Together these used 24 vCPU-minutes."]}}